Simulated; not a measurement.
{"material": "Pd(111) on LiGaO₂(100) (β-NaFeO₂ structure)", "family": "metal films on oxides and halides", "design": {"metal": "Pd(111)", "substrate": "LiGaO2(100)"}, "interface": "Pd(111) on LiGaO₂(100) (β-NaFeO₂ structure)", "metal_structure": "fcc", "model": "A clean film on a clean face, at 0 K. It is strained to a common cell with at least six of its atoms to a layer, and never to a smaller one or a multiple of that, even where the two lattices match, so it usually meets the face at many different sites. The work of adhesion is the work to part them, or twice the metal's surface energy if that is less. The contact angle follows from it by the Young–Dupré equation.", "method": "r²SCAN+rVV10 with PAW, in the DFT code. The learned potential PET-MAD searched for the face's reconstruction and the film's placing, and DFT relaxed the lowest that it found, with the ceramic's lower half held and the film's outer layers rigid. There is no dipole correction. The search had left different reconstructions on the slab's top and its underside, and the film was laid on each. The first is the top's, and the second is the underside's, copied to the top. The work is counted from the more stable interface, which is the first, to the lower of the two bare slabs and of the two free films. The structures, the distances and the work before the sides relax are that interface's. The ceramic's surface energy is that of a slab with the lower of those two reconstructions on both sides, by r²SCAN+rVV10, with its own PAW datasets and a smooth cutoff centred on 540 eV. Each material's crystal, the ceramic's surface energy and the metal's were calculated once beforehand, and aren't among this design's timed runs. The crystals are from the DFT code, and a surface energy whose method isn't given above is from the DFT code.", "check_against_measurements": {"summary": "The work of adhesion was compared with published wetting, mostly read at second hand (Harding 1970, Ogino 1973, Li 1992, Gladkikh 2015, and others). Nearly all is of liquid drops, whose works were divided by 0.78, the median ratio of the liquids' measured tensions to the calculated surface energies. On 46 pairs, changes were 0.73 J/m² off, against 0.84 for predicting none, but changes of substrate alone were no better than predicting none, and Fe, Co and Ni on silica came out about 1 J/m² too low. So the least change is supported only for a change of metal. A single contact angle, fitted to all pairs, does better, at 0.60. Pairs that reacted in the laboratory were left out, though some are allowed here, such as Ti on MgO. The angle was not scored, and the height and the barrier are unchecked. Three pairs that were found later, on Y₂O₃ and BaTiO₃, were missed by 0.4 to 0.6 J/m², and leave those figures nearly as they are. Only 16 of the listed crystals were compared, so the rest are unchecked, as are films of Sb, Bi and compounds.", "properties": {"work of adhesion": {"bar": "missed, with an error in a change of 0.73 J/m² where at most 0.45 was allowed, and 73% of signs right where 80% were needed", "least_change_taken_as_resolved": "0.8 J/m²"}}, "failed": {"a work of adhesion's change between two substrates": "an error in a change of 0.68 J/m², against a bar of 0.45 and 0.60 for predicting no change"}}, "caution": "Some of these results are doubtful; see the notes after them.", "work_of_adhesion_J_per_m2": 1.17, "work_to_part_J_per_m2": 1.17, "work_to_part_before_sides_relax_J_per_m2": 2.42, "work_to_part_by_PET_MAD_J_per_m2": null, "given_back_as_sides_relax_J_per_m2": null, "contact_angle_degrees": 112, "metal_surface_energy_J_per_m2": 1.89, "ceramic_surface_energy_mean_of_both_faces_J_per_m2": 0.98, "first_layer_above_highest_ceramic_atom_angstrom": 2.06, "first_layer_to_nearest_ceramic_atom": {"Pd–O": {"least_angstrom": 2.05, "mean_angstrom": 2.75, "film_atoms": 14, "film_atoms_near_the_least": 5, "near_means_within_angstrom": 0.35}, "Pd–Ga": {"least_angstrom": 2.38, "mean_angstrom": 2.99, "film_atoms": 14, "film_atoms_near_the_least": 4, "near_means_within_angstrom": 0.35}, "Pd–Li": {"least_angstrom": 2.65, "mean_angstrom": 3.13, "film_atoms": 14, "film_atoms_near_the_least": 6, "near_means_within_angstrom": 0.35}}, "in_the_top_angstrom_of_a_cell_of_the_bare_face": "4 O, 2 Li and 2 Ga, for the reconstruction under the film", "area_angstrom2": 94.7, "film_principal_strains": [0.0462, -0.0139], "angle_as_laid_between_film_shortest_in_plane_bond_and_face_shortest_repeat_degrees": 28.6, "k_mesh": [5, 2, 1], "electron_barrier_with_HSE06_edges_eV": 2.27, "ceramic_HSE06_gap_on_its_mesh_eV": 5.14, "barrier_range_over_the_middle_atoms_eV": 1.46, "barrier_definition": "The bulk's HSE06 conduction edge, lined up on the electrostatic potential at the slab's middle atoms, less the slab's r²SCAN+rVV10 Fermi level. The range is the span of those atoms' line-ups. That span is between single sites of a thin, relaxed slab, and isn't the mean's error. In 173 test designs the innermost atoms alone moved the mean by at most about 0.25 eV.", "crystals": ["LiGaO₂ is indexed in Pna21, with a = 5.373 Å, b = 6.331 Å, c = 4.986 Å, as DFT relaxed it. It started from the Crystallography Open Database's entry 1526802, which PET-MAD relaxed first."], "structure_relaxed_by_PET_MAD": {"cell_angstrom": [[0.0, 4.986, 0.0], [-18.994, 0.0, 0.0], [0.0, 0.0, 28.739]], "elements": ["O", "O", "O", "Ga", "Ga", "Ga", "Li", "Li", "Li", "O", "O", "O", "O", "O", "O", "Li", "Li", "Li", "Ga", "Ga", "Ga", "O", "O", "O", "O", "O", "O", "Ga", "Ga", "Ga", "Li", "Li", "Li", "O", "O", "O", "O", "O", "O", "Li", "Li", "Li", "Ga", "Ga", "Ga", "O", "O", "O", "O", "O", "O", "Ga", "Ga", "Ga", "Li", "Li", "Li", "O", "O", "O", "O", "O", "O", "Li", "Li", "Li", "Ga", "Ga", "Ga", "O", "O", "O", "O", "O", "O", "Ga", "Ga", "Ga", "Li", "Li", "Li", "O", "O", "O", "O", "O", "O", "Li", "Li", "Li", "Ga", "Ga", "Ga", "O", "O", "O", "Pd", "Pd", "Pd", "Pd", "Pd", "Pd", "Pd", "Pd", "Pd", "Pd", "Pd", "Pd", "Pd", "Pd", "Pd", "Pd", "Pd", "Pd", "Pd", "Pd", "Pd", "Pd", "Pd", "Pd", "Pd", "Pd", "Pd", "Pd", "Pd", "Pd", "Pd", "Pd", "Pd", "Pd", "Pd", "Pd", "Pd", "Pd", "Pd", "Pd", "Pd", "Pd", "Pd", "Pd", "Pd", "Pd", "Pd", "Pd", "Pd", "Pd", "Pd", "Pd", "Pd", "Pd", "Pd", "Pd"], "positions_angstrom": [[-2.401, 0.642, 5.5], [-8.732, 0.642, 5.5], [-15.063, 0.642, 5.5], [-3.971, 0.051, 6.17], [-10.302, 0.051, 6.17], [-16.633, 0.051, 6.17], [-18.28, 2.515, 5.519], [-5.618, 2.515, 5.519], [-11.949, 2.515, 5.519], [-5.557, 0.669, 5.578], [-11.889, 0.669, 5.578], [-18.22, 0.669, 5.578], [-0.811, 3.185, 6.207], [-7.142, 3.185, 6.207], [-13.473, 3.185, 6.207], [-2.34, 2.503, 5.521], [-8.672, 2.503, 5.521], [-15.003, 2.503, 5.521], [-0.82, 4.982, 6.258], [-7.151, 4.982, 6.258], [-13.483, 4.982, 6.258], [-3.992, 3.185, 6.326], [-10.323, 3.185, 6.326], [-16.655, 3.185, 6.326], [-0.87, 0.578, 8.069], [-7.202, 0.578, 8.069], [-13.533, 0.578, 8.069], [-3.97, 2.577, 8.057], [-10.301, 2.577, 8.057], [-16.633, 2.577, 8.057], [-0.788, 2.545, 7.984], [-7.119, 2.545, 7.984], [-13.45, 2.545, 7.984], [-3.9, 0.679, 8.064], [-10.231, 0.679, 8.064], [-16.563, 0.679, 8.064], [-2.444, 3.165, 8.901], [-8.775, 3.165, 8.901], [-15.106, 3.165, 8.901], [-5.544, 0.05, 8.96], [-11.876, 0.05, 8.96], [-18.207, 0.05, 8.96], [-2.368, 0.029, 8.968], [-8.699, 0.029, 8.968], [-15.03, 0.029, 8.968], [-5.466, 3.073, 9.004], [-11.798, 3.073, 9.004], [-18.129, 3.073, 9.004], [-2.361, 0.576, 10.729], [-8.714, 0.596, 10.71], [-15.013, 0.59, 10.715], [-5.57, 2.544, 10.774], [-11.876, 2.54, 10.766], [-18.204, 2.548, 10.787], [-2.418, 2.564, 10.817], [-8.754, 2.558, 10.765], [-15.06, 2.559, 10.772], [-5.651, 0.686, 10.833], [-11.954, 0.687, 10.822], [-18.29, 0.689, 10.852], [-0.727, 3.184, 11.634], [-7.11, 3.19, 11.566], [-13.4, 3.189, 11.578], [-3.997, 0.062, 11.683], [-10.31, 0.066, 11.666], [-16.612, 0.063, 11.672], [-0.838, 0.051, 11.653], [-7.198, 0.051, 11.623], [-13.491, 0.05, 11.626], [-4.103, 3.078, 11.767], [-10.394, 3.089, 11.731], [-16.704, 3.082, 11.741], [-0.884, 0.598, 13.425], [-7.279, 0.644, 13.364], [-13.501, 0.647, 13.373], [-4.109, 2.567, 13.565], [-10.36, 2.573, 13.512], [-16.572, 2.556, 13.524], [-0.756, 2.566, 13.619], [-7.195, 2.572, 13.471], [-13.393, 2.572, 13.481], [-3.942, 0.715, 13.567], [-10.224, 0.726, 13.536], [-16.46, 0.706, 13.528], [-2.526, 3.225, 14.279], [-8.813, 3.25, 14.272], [-14.988, 3.238, 14.231], [-5.658, 5.031, 14.146], [-11.879, 5.043, 14.173], [-18.151, 5.002, 14.132], [-2.396, 5.078, 14.392], [-8.715, 5.116, 14.437], [-14.923, 5.098, 14.425], [-5.652, 3.163, 14.365], [-11.838, 3.178, 14.388], [-18.017, 3.142, 14.487], [-8.954, 8.095, 16.472], [-7.588, 5.661, 16.541], [-11.744, 8.119, 16.436], [-10.354, 5.636, 16.529], [-14.516, 8.103, 16.447], [-13.136, 5.63, 16.516], [-17.263, 8.216, 16.467], [-15.867, 5.696, 16.588], [-19.878, 8.242, 16.629], [-18.554, 5.749, 16.64], [-22.498, 8.194, 16.551], [-21.197, 5.751, 16.666], [-25.173, 8.158, 16.391], [-23.868, 5.694, 16.602], [-9.005, 4.804, 18.763], [-7.632, 7.322, 18.733], [-11.723, 4.792, 18.748], [-10.361, 7.31, 18.731], [-14.433, 4.802, 18.768], [-13.086, 7.312, 18.718], [-17.144, 4.796, 18.794], [-15.8, 7.331, 18.763], [-19.855, 4.829, 18.848], [-18.493, 7.324, 18.826], [-22.58, 4.811, 18.823], [-21.217, 7.332, 18.847], [-25.286, 4.789, 18.768], [-23.927, 7.323, 18.772], [-9.0, 6.429, 20.992], [-7.643, 3.936, 20.992], [-11.713, 6.429, 20.992], [-10.357, 3.936, 20.992], [-14.427, 6.429, 20.992], [-13.07, 3.936, 20.992], [-17.14, 6.429, 20.992], [-15.784, 3.936, 20.992], [-19.854, 6.429, 20.992], [-18.497, 3.936, 20.992], [-22.567, 6.429, 20.992], [-21.21, 3.936, 20.992], [-25.281, 6.429, 20.992], [-23.924, 3.936, 20.992], [-9.0, 8.091, 23.239], [-7.643, 5.598, 23.239], [-11.713, 8.091, 23.239], [-10.357, 5.598, 23.239], [-14.427, 8.091, 23.239], [-13.07, 5.598, 23.239], [-17.14, 8.091, 23.239], [-15.784, 5.598, 23.239], [-19.854, 8.091, 23.239], [-18.497, 5.598, 23.239], [-22.567, 8.091, 23.239], [-21.21, 5.598, 23.239], [-25.28, 8.091, 23.239], [-23.924, 5.598, 23.239]]}, "structure_relaxed_by_DFT": {"cell_angstrom": [[0.0, 4.986, 0.0], [-18.994, 0.0, 0.0], [0.0, 0.0, 28.739]], "elements": ["O", "O", "O", "Ga", "Ga", "Ga", "Li", "Li", "Li", "O", "O", "O", "O", "O", "O", "Li", "Li", "Li", "Ga", "Ga", "Ga", "O", "O", "O", "O", "O", "O", "Ga", "Ga", "Ga", "Li", "Li", "Li", "O", "O", "O", "O", "O", "O", "Li", "Li", "Li", "Ga", "Ga", "Ga", "O", "O", "O", "O", "O", "O", "Ga", "Ga", "Ga", "Li", "Li", "Li", "O", "O", "O", "O", "O", "O", "Li", "Li", "Li", "Ga", "Ga", "Ga", "O", "O", "O", "O", "O", "O", "Ga", "Ga", "Ga", "Li", "Li", "Li", "O", "O", "O", "O", "O", "O", "Li", "Li", "Li", "Ga", "Ga", "Ga", "O", "O", "O", "Pd", "Pd", "Pd", "Pd", "Pd", "Pd", "Pd", "Pd", "Pd", "Pd", "Pd", "Pd", "Pd", "Pd", "Pd", "Pd", "Pd", "Pd", "Pd", "Pd", "Pd", "Pd", "Pd", "Pd", "Pd", "Pd", "Pd", "Pd", "Pd", "Pd", "Pd", "Pd", "Pd", "Pd", "Pd", "Pd", "Pd", "Pd", "Pd", "Pd", "Pd", "Pd", "Pd", "Pd", "Pd", "Pd", "Pd", "Pd", "Pd", "Pd", "Pd", "Pd", "Pd", "Pd", "Pd", "Pd"], "positions_angstrom": [[-2.401, 0.642, 5.5], [-8.732, 0.642, 5.5], [-15.063, 0.642, 5.5], [-3.971, 0.051, 6.17], [-10.302, 0.051, 6.17], [-16.633, 0.051, 6.17], [-18.28, 2.515, 5.519], [-5.618, 2.515, 5.519], [-11.949, 2.515, 5.519], [-5.557, 0.669, 5.578], [-11.889, 0.669, 5.578], [-18.22, 0.669, 5.578], [-0.811, 3.185, 6.207], [-7.142, 3.185, 6.207], [-13.473, 3.185, 6.207], [-2.34, 2.503, 5.521], [-8.672, 2.503, 5.521], [-15.003, 2.503, 5.521], [-0.82, 4.982, 6.258], [-7.151, 4.982, 6.258], [-13.483, 4.982, 6.258], [-3.992, 3.185, 6.326], [-10.323, 3.185, 6.326], [-16.655, 3.185, 6.326], [-0.87, 0.578, 8.069], [-7.202, 0.578, 8.069], [-13.533, 0.578, 8.069], [-3.97, 2.577, 8.057], [-10.301, 2.577, 8.057], [-16.633, 2.577, 8.057], [-0.788, 2.545, 7.984], [-7.119, 2.545, 7.984], [-13.45, 2.545, 7.984], [-3.9, 0.679, 8.064], [-10.231, 0.679, 8.064], [-16.563, 0.679, 8.064], [-2.444, 3.165, 8.901], [-8.775, 3.165, 8.901], [-15.106, 3.165, 8.901], [-5.544, 0.05, 8.96], [-11.876, 0.05, 8.96], [-18.207, 0.05, 8.96], [-2.368, 0.029, 8.968], [-8.699, 0.029, 8.968], [-15.03, 0.029, 8.968], [-5.466, 3.073, 9.004], [-11.798, 3.073, 9.004], [-18.129, 3.073, 9.004], [-2.364, 0.582, 10.726], [-8.714, 0.602, 10.709], [-15.014, 0.598, 10.714], [-5.577, 2.539, 10.764], [-11.881, 2.538, 10.758], [-18.204, 2.543, 10.774], [-2.418, 2.562, 10.806], [-8.753, 2.558, 10.764], [-15.059, 2.56, 10.77], [-5.653, 0.685, 10.832], [-11.953, 0.687, 10.823], [-18.287, 0.687, 10.844], [-0.728, 3.184, 11.618], [-7.109, 3.191, 11.568], [-13.401, 3.192, 11.575], [-4.0, 0.061, 11.665], [-10.309, 0.068, 11.657], [-16.613, 0.064, 11.659], [-0.839, 0.048, 11.635], [-7.202, 0.051, 11.62], [-13.494, 0.052, 11.621], [-4.101, 3.085, 11.738], [-10.393, 3.098, 11.71], [-16.703, 3.091, 11.719], [-0.887, 0.606, 13.397], [-7.279, 0.65, 13.357], [-13.504, 0.656, 13.363], [-4.099, 2.563, 13.522], [-10.355, 2.576, 13.482], [-16.582, 2.56, 13.494], [-0.762, 2.573, 13.558], [-7.185, 2.577, 13.457], [-13.397, 2.58, 13.461], [-3.946, 0.712, 13.539], [-10.225, 0.73, 13.52], [-16.466, 0.712, 13.507], [-2.519, 3.226, 14.236], [-8.811, 3.258, 14.247], [-14.999, 3.246, 14.208], [-5.658, 5.03, 14.131], [-11.885, 5.047, 14.156], [-18.165, 5.008, 14.112], [-2.395, 5.081, 14.366], [-8.713, 5.132, 14.438], [-14.932, 5.113, 14.419], [-5.627, 3.164, 14.353], [-11.833, 3.183, 14.362], [-18.033, 3.15, 14.451], [-8.954, 8.101, 16.437], [-7.597, 5.664, 16.554], [-11.747, 8.118, 16.407], [-10.35, 5.643, 16.524], [-14.507, 8.125, 16.416], [-13.126, 5.648, 16.519], [-17.256, 8.226, 16.433], [-15.843, 5.704, 16.594], [-19.872, 8.265, 16.574], [-18.532, 5.775, 16.624], [-22.491, 8.233, 16.511], [-21.193, 5.773, 16.637], [-25.172, 8.159, 16.372], [-23.875, 5.726, 16.59], [-9.002, 4.794, 18.737], [-7.622, 7.335, 18.702], [-11.721, 4.789, 18.717], [-10.357, 7.318, 18.705], [-14.433, 4.789, 18.741], [-13.089, 7.321, 18.694], [-17.148, 4.791, 18.758], [-15.811, 7.341, 18.73], [-19.854, 4.818, 18.797], [-18.503, 7.331, 18.785], [-22.572, 4.8, 18.78], [-21.211, 7.336, 18.802], [-25.275, 4.782, 18.734], [-23.913, 7.325, 18.743], [-9.003, 6.406, 20.942], [-7.646, 3.913, 20.942], [-11.716, 6.406, 20.942], [-10.359, 3.913, 20.942], [-14.43, 6.406, 20.942], [-13.073, 3.913, 20.942], [-17.143, 6.406, 20.942], [-15.786, 3.913, 20.942], [-19.856, 6.406, 20.942], [-18.5, 3.913, 20.942], [-22.57, 6.406, 20.942], [-21.213, 3.913, 20.942], [-25.283, 6.406, 20.942], [-23.926, 3.913, 20.942], [-9.003, 8.069, 23.188], [-7.646, 5.576, 23.188], [-11.716, 8.069, 23.188], [-10.359, 5.576, 23.188], [-14.43, 8.069, 23.188], [-13.073, 5.576, 23.188], [-17.143, 8.069, 23.188], [-15.786, 5.576, 23.188], [-19.856, 8.069, 23.188], [-18.5, 5.576, 23.188], [-22.57, 8.069, 23.188], [-21.213, 5.576, 23.188], [-25.283, 8.069, 23.188], [-23.926, 5.576, 23.188]]}, "notes_on_the_results": {"warnings": ["The film lies on a reconstruction that, when bare, is 0.67 J/m² above the other. The work to part assumes that the face has time to rebuild as it's bared, and would be 1.84 J/m² if it hadn't. A film that is laid cold may stay on the lower reconstruction, where it takes 0.86 J/m² to part.", "The face's reconstructions come from short searches, so the film or the bare face may prefer yet another."], "why_null": "work_to_part_by_PET_MAD_J_per_m2 and given_back_as_sides_relax_J_per_m2 weren't calculated for the slabs that give the work to part."}, "run_times": ["search of a film's placings with PET-MAD (152 atoms): 114 s on 16 vCPUs (AMD EPYC).", "r²SCAN+rVV10 relaxation of a slab, 5 runs (56 to 152 atoms): 36 to 372 s each on 16 vCPUs (AMD EPYC, Intel Xeon).", "r²SCAN+rVV10 single point of a bare slab, 2 runs (96 atoms): 86 to 98 s each on 16 vCPUs (Intel Xeon).", "r²SCAN+rVV10 single point of a bare film in the DFT code, 2 runs (56 atoms): 66 to 151 s each on 16 vCPUs (Intel Xeon).", "r²SCAN+rVV10 single point of a joined cell, 2 runs (152 atoms): 167 to 263 s each on 16 vCPUs (AMD EPYC, Intel Xeon).", "r²SCAN+rVV10 single point of a crystal (16 atoms): 12 s on 16 vCPUs (Intel Xeon).", "HSE06 single point of a crystal (16 atoms): 16 s on 16 vCPUs (AMD EPYC).", "search of a film's placings with PET-MAD (152 atoms): 111 s on 16 vCPUs (AMD EPYC).", "r²SCAN+rVV10 relaxation of a joined cell (152 atoms): 374 s on 16 vCPUs (AMD EPYC).", "r²SCAN+rVV10 relaxation of a bare slab, 2 runs (96 atoms): 92 to 132 s each on 16 vCPUs (AMD EPYC, Intel Xeon).", "r²SCAN+rVV10 relaxation of a bare film in the DFT code, 2 runs (56 atoms): 104 to 109 s each on 16 vCPUs (AMD EPYC, Intel Xeon)."]}